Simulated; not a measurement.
{"formula": "CuIn2F8", "space_group": "C2/m", "property": "electric field gradients and quadrupole couplings", "method": {"name": "r²SCAN+U (U = 3 eV on Cu)", "program": "dft", "known_error": "In our tests on 74 crystals, none a known magnet or with a U, 83 quadrupole couplings lay typically 10% from the measured ones, but small ones can be far off, and in four salts with nearly degenerate d orbitals Fe's Mössbauer splittings were mostly 1.6 to 3 times too large."}, "notes": ["The gradients are for atoms at rest. Vzz is the tensor's principal value of largest size. A coupling is the size of eQVzz/h, for the isotope's tabulated quadrupole moment Q (Stone, IAEA, INDC(NDS)-0833, 2021). A site's number counts its element's sites in the structure's order.", "Spin–orbit coupling is left out, which can move the gradients at and beside In. In our tests it moved some heavy elements' by next to nothing, and Bi's in Bi₂Se₃ by over half.", "The gradients are those of the magnetic state, whose order, uneven filling of the orbitals or slight distortion can give a site a gradient or an asymmetry that the structure's symmetry forbids. Where it makes a site's atoms differ, the largest is given. An NQR line leaves out the hyperfine field of that order, which would split it.", "The remaining notes are on the crystal's structure and ground state.", "In our tests on five chlorides and bromides, the gap in r²SCAN with a U was up to 1.5 eV too narrow. We have tested no fluoride, whose gap may be several eV too narrow.", "r²SCAN+U can choose the wrong magnetic order, or give one to a crystal that really has none."], "caution": "Some of these results are doubtful; see the notes after them.", "structure": {"cell": {"a": 8.78, "b": 6.645, "c": 4.91, "beta": 104.29}, "sites": [["Cu", "2a", 0, 0, 0], ["In", "4i", 0.3196, 0, 0.5717], ["F", "4i", 0.1433, 0, 0.7802], ["F", "4i", 0.4343, 0, 0.2398], ["F", "8j", 0.1496, 0.1959, 0.2831]], "relaxed_in": "r²SCAN+U (U = 3 eV on Cu)", "starting_structure": "a calculated one from the Alexandria database"}, "values": {"sites": {"Cu": {"Vzz_1e21_V_per_m2": 25.8, "asymmetry": 0.21, "Vzz_axis": "towards a neighbouring F", "isotope": "63Cu", "quadrupole_coupling_size_MHz": 137, "highest_NQR_line_MHz": 69.1}, "In": {"Vzz_1e21_V_per_m2": -6.28, "asymmetry": 0.79, "isotope": "115In", "quadrupole_coupling_size_MHz": 117, "highest_NQR_line_MHz": 18.5}, "F1": {"Vzz_1e21_V_per_m2": 16.2, "asymmetry": 0.01}, "F2": {"Vzz_1e21_V_per_m2": -7.8, "asymmetry": 0.97}, "F3": {"Vzz_1e21_V_per_m2": -8.77, "asymmetry": 0.56}}}, "ground_state": {"method": "r²SCAN+U", "program": "dft", "energy_above_hull_meV_per_atom": 26, "magnetic_order": "antiferromagnetic"}, "notes_on_the_results": {"notes": ["By Löwdin's projections, Cu's d orbitals hold 9.12 electrons, and dxy + dx²−y² − (dxz + dyz)/2 − dz² is +0.82, with z along the axis of Vzz. These counts move charge from anions to cations, so they compare only between sites with like neighbours, and to about 0.03 electron. A positive imbalance makes Vzz more positive, but uneven p orbitals, which aren't counted, often outweigh it.", "Where the asymmetry is near 1, Vzz's sign and axis say little.", "The remaining notes are on the crystal's structure and ground state.", "The electrons with a U may settle in several states, and this is the lowest that a search found in this cell."]}, "run_times": {"this_property": ["r²SCAN+U single point with electric field gradients (22 atoms, 160 k-points, spin-polarised): 42 s on 16 vCPUs (Intel Xeon).", "r²SCAN+U single point (22 atoms, 160 k-points, spin-polarised): 42 s on 16 vCPUs (Intel Xeon).", "Together these used 22 vCPU-minutes."]}}